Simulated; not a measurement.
{"formula": "Ti3Ni2Ir", "space_group": "Cmmm", "property": "magnetic moments under pressure", "method": {"name": "r²SCAN, from cells of slightly less and more volume with the shape and atoms relaxed, at 0 K", "program": "dft", "known_error": "In our tests of r²SCAN on three strongly magnetic metals, the net moment's fall with pressure was within 12% of the measured one in two of them, but three times too small in YFe₂, and in 29 crystals whose d ln m/d ln V was 1 or more, another meta-GGA found no magnetic order in half, and typically differed by a factor of two in the rest."}, "notes": ["The values leave out spin–orbit coupling."], "caution": "The crystal's structure or ground state is in some doubt; see the notes after the results.", "values": {"log_moment_slope_with_log_volume": 5.04, "hydrostatic_bulk_modulus_GPa": 189}, "structure": {"cell": {"a": 4.312, "b": 13.231, "c": 2.923}, "sites": [["Ti", "2a", 0, 0, 0], ["Ti", "4i", 0, 0.3245, 0], ["Ni", "4j", 0, 0.1491, 0.5], ["Ir", "2c", 0.5, 0, 0.5]], "relaxed_in": "r²SCAN", "starting_structure": "a calculated one from the Alexandria database"}, "ground_state": {"method": "r²SCAN", "program": "dft", "energy_above_hull_meV_per_atom": 36, "magnetic_order": "antiferromagnetic", "kind_of_order_is_decided_in_this_method": false}, "notes_on_the_results": {"notes": ["With 2% less and more volume (steps of 0.02 in ln V), and the shape and atoms relaxed, in the same magnetic order, the pressure changes by +3.96 and −3.61 GPa, which is a bulk modulus of 189 GPa. Each 1% of volume changes a by 0.31%, b by 0.41% and c by 0.28%.", "The integral of the spin density's size, which is 0.11 μB per atom, changes by −10.23% when squeezed and by +9.93% when stretched, so d ln m/d ln V is 5.04.", "The remaining notes are on the crystal's structure and ground state.", "The magnetic order is undecided, since the lowest states are too close to rank with confidence. Only some starts reach its moments, and DFT often gives such a metal moments that the real one lacks, so this one's may not be real."]}, "run_times": {"this_property": ["r²SCAN relaxation in a fixed cell, 9 runs (12 atoms, 540 k-points, spin-polarised): from 25 s (1 step) to 2.3 min (5 steps) on 16 vCPUs, summing to 10 min."]}}